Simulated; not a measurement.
{"formula": "C14H18Cl2N2", "space_group": "C2", "property": "orbital make-up of the electronic states", "method": {"name": "r²SCAN+rVV10, with Löwdin's projections of the states", "program": "our DFT code", "known_error": "In our tests on 61 crystals, our DFT code and VASP agreed within 0.05 eV on a centre and 1 point on a share nine times in ten, but another choice of orbitals often changes a share by 10 to 60% of itself, and typically moves a centre by 0.1 eV, or by 0.3 for an early metal's d and 0.7 for a metal's p."}, "notes": ["Our DFT code projects the states on free atoms' orbitals, made orthogonal by Löwdin's method, and our own script averages over energy, so counts and shares are approximate.", "A shell's centre is the mean energy of the middle 80% of its filled states, over all its element's atoms, and its marks are the means around their 10% and 90% points. Its count includes its share of the bonds, so a formally empty shell has one too.", "What a shell has below the lowest energy that is counted, as in the 2s bands of N, O and F, is left out, so its count can be short.", "Energies are from the valence-band top, and states are counted down to −12 eV. A shell may have gaps between its marks, so its centre is a mean and needn't be a level. Weight in a distant band can pull a mark far out, and the centre too.", "The shares of the highest filled and the lowest empty state are means over any states that are degenerate with them. Those within 0.3 eV can differ, since a flatter band nearby can outweigh that state.", "The rest of the states lies in shells that aren't named, such as most elements' outer s, or in no orbital, as between the atoms.", "The remaining notes are on the crystal's structure and ground state.", "In a crystal of molecules, the gap in r²SCAN+rVV10 was typically 35 to 45% narrower than by G₀W₀ in our tests."], "values": {"filled_shells": {"C 2p": {"electrons_per_atom": 2.8, "centre_eV": -4.37, "lower_mark_eV": -8.9, "upper_mark_eV": -0.7}, "H 1s": {"electrons_per_atom": 0.6, "centre_eV": -5.63, "lower_mark_eV": -9.1, "upper_mark_eV": -2.7}, "N 2p": {"electrons_per_atom": 3.9, "centre_eV": -7.63, "lower_mark_eV": -9.3, "upper_mark_eV": -4.3}, "Cl 3p": {"electrons_per_atom": 5.7, "centre_eV": -0.89, "lower_mark_eV": -1.4, "upper_mark_eV": -0.5}}, "shares_within_0.3_eV_of_the_valence_band_top_percent": {"C 2p": 78, "Cl 3p": 16, "H 1s": 4, "N 2p": 2, "the rest": 1}, "shares_within_0.3_eV_of_the_conduction_band_bottom_percent": {"C 2p": 89, "H 1s": 4, "the rest": 7}, "shares_of_the_highest_filled_state_percent": {"C 2p": 86, "Cl 3p": 8, "H 1s": 5, "N 2p": 1, "the rest": 1}, "shares_of_the_lowest_empty_state_percent": {"C 2p": 88, "H 1s": 5, "the rest": 7}}, "structure": {"cell": {"a": 23.865, "b": 6.107, "c": 4.735, "beta": 101.58}, "sites": [["C", "4c", 0.0299, 0, 0.4765], ["C", "4c", 0.047, 0.8284, 0.3178], ["C", "4c", 0.0566, 0.3416, 0.7817], ["C", "4c", 0.0702, 0.1608, 0.5926], ["C", "4c", 0.1018, 0.8166, 0.2619], ["C", "4c", 0.1254, 0.1489, 0.5366], ["C", "4c", 0.1402, 0.9801, 0.3707], ["H", "4c", 0.0109, 0.3544, 0.7734], ["H", "4c", 0.0162, 0.7024, 0.2355], ["H", "4c", 0.0777, 0.3112, 1.0058], ["H", "4c", 0.0726, 0.4981, 0.719], ["H", "4c", 0.1148, 0.6832, 0.1388], ["H", "4c", 0.1566, 0.2734, 0.624], ["H", "4c", 0.2042, 0.8397, 0.1913], ["H", "4c", 0.2054, 0.1172, 0.1983], ["H", "4c", 0.2288, 0.974, 0.5003], ["N", "4c", 0.1975, 0.9767, 0.3082], ["Cl", "4c", 0.2131, 0.4715, 0.1205]], "relaxed_in": "r²SCAN+rVV10", "starting_structure": "a measured one from the Crystallography Open Database"}, "ground_state": {"method": "r²SCAN+rVV10", "program": "our DFT code", "energy_above_hull_meV_per_atom": 131, "magnetic_order": "none"}, "run_times": {"this_property": ["Our DFT code, r²SCAN+rVV10 single point with density of states (36 atoms, 150 k-points, 1,200-point k-mesh for the density of states): 87 s on 16 vCPUs (AMD EPYC)."]}}